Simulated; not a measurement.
{"formula": "RbBaAsSe4", "space_group": "P2_1/m", "property": "refractive index and optical absorption", "method": {"name": "r²SCAN+rVV10 by independent particles, moved to HSE06's gap, without excitons, local fields, phonons or spin–orbit coupling", "program": "dft", "known_error": "In our tests on 54 crystals with direct gaps over 1.2 eV, it missed the refractive index measured below the gap by 3% on average, while Abbe numbers were about a quarter too high, and absorption near the edge was often only half the measured."}, "notes": ["Local fields, which are strong in a molecule or a molecular ion, would lower the index most along its bonds, and can halve the birefringence.", "The onsets share the error of HSE06's gap. In our tests on 150 semiconductors to which it gave 1 to 4 eV, HSE06 missed the measured gap by 0.3 eV on average, and was up to about 1 eV too narrow in ionic ones.", "Coordinates of k are in the reciprocal axes of the conventional cell.", "The remaining notes are on the crystal's structure and ground state.", "The gap in r²SCAN+rVV10 is typically 20 to 30% too narrow, by our tests."], "caution": "Some of these results are doubtful; see the notes after them.", "values": {"refractive_index_at_long_wavelengths": 2.29, "electronic_permittivity": 5.25, "refractive_index_at_589_nm": 2.5, "refractive_index_at_589_nm_by_polarisation": {"at 47° from c": 2.42, "at 28° from a": 2.48, "along b": 2.62}, "birefringence_at_long_wavelengths": 0.134, "birefringence_at_589_nm": 0.198, "abbe_number": null, "onset_of_direct_absorption_at_1_per_μm_eV": 1.9, "onset_above_band_gap_eV": 0.1, "onset_of_direct_absorption_at_10_per_μm_eV": 2.68, "direct_absorption_at_589_nm_per_μm": 3.6, "efficiency_of_an_ideal_solar_cell_0.5_μm_thick_by_direct_absorption_percent": 23.9}, "structure": {"cell": {"a": 6.973, "b": 7.145, "c": 9.614, "beta": 108.6}, "sites": [["Rb", "2e", 0.1997, 0.25, 0.4186], ["Ba", "2e", 0.2822, 0.25, 0.9608], ["As", "2e", 0.6848, 0.25, 0.7867], ["Se", "2e", 0.8448, 0.25, 0.0418], ["Se", "2e", 0.9076, 0.25, 0.6545], ["Se", "4f", 0.4763, 0.5094, 0.7361]], "relaxed_in": "r²SCAN+rVV10", "starting_structure": "a calculated one from the Alexandria database"}, "ground_state": {"method": "r²SCAN+rVV10", "program": "dft", "energy_above_hull_meV_per_atom": 0, "magnetic_order": "none"}, "notes_on_the_results": {"notes": ["Every transition is moved up by 0.63 eV, which makes the least direct gap 1.79 eV, as in HSE06. That is also its band gap.", "The transition across r²SCAN+rVV10's least direct gap, at the zone-boundary point k = (0.5, 0, 0), is weak: its Kane energy 2|p|²/m is 0.07 eV, as a mean over polarisations. The first transition at that point whose mean Kane energy is 1 eV or more lies 2.62 eV higher.", "Some polarisation reaches 1 per μm at 1.86 eV, and at 2.49 eV all of them do, a spread of 0.63 eV. The first polarisation lies along b and the last at 35° from a, 90° apart.", "Up to 9 eV, the mean ε₂, smoothed by 0.1 eV, has peaks of 2.3 at 3.4 eV, 9.0 at 6.6 eV and 5.6 at 8.1 eV.", "Light of 589 nm lies above the direct gap, so the index there is the real part of a complex one, which we haven't tested and which can change fast with the wavelength. The mean index rises by 0.0365 from 656 to 486 nm, for an Abbe number of 41.1, which doesn't count, since the crystal absorbs at or near those wavelengths.", "Sunlight (AM1.5G) offers 19.8 mA/cm² above the band gap of 1.79 eV, of which a film 500 nm thick on a mirror, with no reflection at its front, absorbs 17.4. With only the radiative loss of a perfect absorber with that gap, a film's efficiency would be 23.9%."]}, "run_times": {"this_property": ["HSE06 single point with band energies (14 atoms, 36 k-points, bands at 4 k-points): 44 s on 32 vCPUs (Intel Xeon).", "r²SCAN+rVV10 single point with independent-particle optics (14 atoms, 36 k-points, 187 bands, k·p interpolation between the k-points): 2.6 min on 4 vCPUs (Intel Xeon).", "r²SCAN+rVV10 single point with independent-particle optics (14 atoms, 36 k-points, 1 k-point for the optics, 33 empty bands): 77 s on 4 vCPUs (Intel Xeon).", "Together these used 39 vCPU-minutes."]}}